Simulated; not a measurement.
{"title": "Diffusion of Ta through Nb₂N, by Nb vacancies", "series": ["Guests in Nb₂N, on the Nb site", "Ta in conducting nitrides, on a metal's site"], "method": "Plane-wave PAW DFT in our DFT code, in a neutral periodic cell of the ideal crystal, of fixed size, at 0 K, with no zero-point energy or spin–orbit coupling. The learned potential PET-OMat-S 1.0 proposed starting structures, and gives none of the values. r²SCAN relaxed them with quicker settings: a 2×2×2 k-mesh, a smearing of 0.2 eV, coarser grids, larger cores for a host's late metals, and plane waves that fade out around 390 eV. r²SCAN's energies are single points at those structures, on a 6×6×6 mesh (interpolated from a coarser one) with that cutoff at 510 eV and a search for lower electronic and magnetic states, and are extrapolated from a smearing of 0.1 eV to none. PBEsol, RPBE and optB86b-vdW gave single points on the coarse mesh, with spin only where r²SCAN has moments and with those structures stretched to each one's own lattice, and take r²SCAN's correction for the mesh. Tantalum has 13 valence electrons.", "search": "The potential found 27 forms and tried 84 paths between them. r²SCAN then made 20 relaxations, screened the saddles that could matter by single points, and made 13 climbing-image elastic bands, from bent starts. No saddle's vibrations were calculated. The search allows one vacancy, within 5.5 Å of the guest, and at most one host atom on a wrong site, so it leaves out clusters of vacancies. This is diffusion through the perfect lattice, while in a real film grain boundaries are often much faster.", "definitions": "The migration barrier is the highest saddle of the lowest path found on which the guest can travel without end, over the defect's lowest form. The pair has to travel as a whole, so the vacancy must also get round the guest, or leave it and come back. A binding energy is positive where the two attract. The activation energies are the highest saddle over the lone guest on its site, with and without the cost of making the vacancy, and hold at low temperature while few guests are paired. But where a vacancy costs less than the binding energy, most guests on these sites are paired in equilibrium, so the one with equilibrium vacancies counts from the pair, and equals the migration barrier. Clusters aren't allowed for. A guest that prefers another sort of site has to pay that difference too. A removed host atom goes to a reservoir at either of two limits. Each is where the host meets that pure element (body-centred cubic Nb; N₂ gas) or, if that comes first, where the other element's vacancies cost nothing. Each method has its own limits, which are named as in r²SCAN. These are outer bounds, which ignore antisites, the host's other compounds and any that the guest would form. A relaxation volume is by how much the defect would swell the crystal at a fixed shape (which the bulk modulus also assumes), and directions are on the conventional cell's three axes.", "known_errors": "Against measurements, the main method's activation energies with equilibrium vacancies, taken at a pure element's chemical potential or midway between the two and not at these records' narrower limits, were 51% off on average (2.25 eV, and at worst 101% too high, for Mo in MoSi₂) for 10 cases in TiC, ZrC, NbC, NiAl, MoSi₂, TiSi₂, CoSi₂ and TiN, and 9 were too high. That misses our mark for the values. The other functionals erred alike. The cell's size and the search's limits explain a part. The rest, which wasn't tested, is probably that real samples are off stoichiometry, and diffuse by clusters of defects or along boundaries. So diffusion in a real film may be many decades faster. The barrier wasn't checked apart from the other terms. In tests, a final mesh 1.6 times as dense moved 9 barriers by 0.01 eV on average (0.4% of their size, and 0.03 eV at most), and 21 vacancies' formation energies by 0.03 eV on average (1.4% of their size, and 0.13 eV at most). Cells of twice the size moved 14 barriers by 0.09 eV on average (3.0% of their size, and 0.39 eV at most), and 12 vacancies' formation energies by 0.07 eV on average (2.3% of their size, and 0.29 eV at most). VASP in our DFT code's place moved 7 barriers by 0.01 eV on average (0.3% of their size, and 0.02 eV at most), and 4 vacancies' formation energies by 0.01 eV on average (0.3% of their size, and 0.02 eV at most). The search can miss a lower path or form. Of 53 routes that a test searched again, twice as hard and with other potentials, 4 ended with a saddle or a resting form over 0.1 eV lower, and 2 with one that much higher, by up to 23% of the barrier. Binding energies are less sure in proportion. The denser mesh moved 7 of them by 0.03 eV on average (9% of their size, and 0.06 eV at most), and the larger cells moved 10 by 0.04 eV (10%, and 0.14 eV at most).", "host": {"name": "Nb₂N", "structure": "ε-Fe₂N type, a hexagonal metal with half its octahedral holes filled", "space_group": "P-31m (162)", "r²SCAN lattice constants, Å": [5.304, 5.304, 4.977], "r²SCAN bulk modulus, GPa": 270, "supercell": "108 sites, at least 11.72 Å from their images", "formation energy, eV per atom": {"r²SCAN": -1.05, "PBEsol": -1.07, "RPBE": -0.81, "optB86b-vdW": -1.05}, "r²SCAN mean Bader charges, e": {"Nb": 0.89, "N": -1.78}, "r²SCAN chemical potentials, in eV from the pure elements'": {"Nb-rich": {"Nb": 0.0, "N": -3.15}, "N-rich": {"Nb": -1.58, "N": 0.0}}}, "values": {"migration barrier, eV": {"r²SCAN": 3.46, "PBEsol": 3.5, "RPBE": 3.3, "optB86b-vdW": 3.38}, "vacancy's formation energy, eV": {"against pure Nb": {"r²SCAN": 2.93, "PBEsol": 3.18, "RPBE": 2.66, "optB86b-vdW": 3.1}, "Nb-rich": {"r²SCAN": 2.93, "PBEsol": 3.18, "RPBE": 2.66, "optB86b-vdW": 3.1}, "N-rich": {"r²SCAN": 1.35, "PBEsol": 1.58, "RPBE": 1.44, "optB86b-vdW": 1.52}}, "activation energy with equilibrium vacancies, eV": {"Nb-rich": {"r²SCAN": 6.37, "PBEsol": 6.65, "RPBE": 5.93, "optB86b-vdW": 6.45}, "N-rich": {"r²SCAN": 4.79, "PBEsol": 5.04, "RPBE": 4.71, "optB86b-vdW": 4.87}}, "binding energy of the lowest pair, eV": {"r²SCAN": 0.03, "PBEsol": 0.03, "RPBE": 0.03, "optB86b-vdW": 0.03}, "activation energy at a fixed concentration of vacancies, eV": {"r²SCAN": 3.44, "PBEsol": 3.47, "RPBE": 3.27, "optB86b-vdW": 3.35}, "r²SCAN binding energy of a pair 4.98 Å apart, partly with the quicker settings, eV": 0.0, "the path's highest hop that moves the guest": {"in which": "the guest moves 2.99 Å", "its top over the lowest pair, eV": {"r²SCAN": 3.46, "PBEsol": 3.5, "RPBE": 3.3, "optB86b-vdW": 3.38}}, "directions": "That barrier is for travel within the (0 0 1) plane or any equivalent. A vacancy that goes further than 5.5 Å from the guest wasn't tried, and might open more directions at that barrier.", "migration barrier in all three dimensions (an upper bound), eV": {"r²SCAN": 4.2, "PBEsol": 4.15, "RPBE": 3.99, "optB86b-vdW": 4.04}, "agreement": "r²SCAN, PBEsol, RPBE and optB86b-vdW put the migration barrier from 3.30 to 3.50 eV, a spread of 6% of r²SCAN's value."}, "rates": {"about": "Each is log₁₀ of a rate in s⁻¹, as ν exp(−E/kT) with that functional's energy. ν is 3.2 THz, the frequency in a sine-shaped well of the limiting hop's r²SCAN height, length and mass. That leaves out the entropy and the number of equivalent hops, which can add two or more decades, and an error of 0.1 eV is 0.75 decades at 400 °C.", "one pair's passages over the highest saddle": {"100 °C": {"r²SCAN": -34.3, "PBEsol": -34.7, "RPBE": -32.1, "optB86b-vdW": -33.1}, "400 °C": {"r²SCAN": -13.4, "PBEsol": -13.7, "RPBE": -12.2, "optB86b-vdW": -12.8}, "800 °C": {"r²SCAN": -3.8, "PBEsol": -3.9, "RPBE": -3.0, "optB86b-vdW": -3.4}}}, "the lowest form, in r²SCAN": {"form": "The guest is on a site of Nb, 0.08 Å from its centre. Empty site: Nb (3.0 Å from the guest).", "guest's nearest atoms' distances, Å": {"N": [2.12, 2.12, 2.19]}, "guest's Bader charge, e": 0.96, "guest's Bader volume, Å³": 15.8, "guest's moment, μB": 0.0, "relaxation volume, Å³": -4.3, "atoms around the guest (x y z from it, Å)": "N 1.78 0.03 -1.14; N -0.92 -1.53 -1.14; N -0.88 1.52 1.30; Nb 0.91 1.50 -2.40; Nb -1.76 -0.04 -2.40; Nb -0.04 -3.00 0.09; Nb 2.62 -1.46 0.09; Nb 0.00 3.07 0.08; Nb -2.66 1.54 0.08; Nb 2.65 1.59 0.10; Nb 0.87 -1.50 2.56; Nb -2.70 -1.50 0.10; Nb 0.89 1.54 2.53; Nb -1.78 0.00 2.53"}, "the highest saddle, in r²SCAN": {"on a hop in which": "the guest moves 2.99 Å", "guest's nearest atoms' distances, Å": {"N": [2.0, 2.44, 2.6], "Nb": [2.59]}, "guest's Bader charge, e": 0.85, "guest's Bader volume, Å³": 18.3, "guest's moment, μB": 0.0, "relaxation volume, Å³": -1.4, "atoms around the guest (x y z from it, Å)": "N 0.42 -0.94 -1.72; N -2.18 0.65 0.89; Nb -0.67 0.68 2.41; N 0.35 2.09 -1.50; Nb -1.46 2.26 -0.29; Nb 1.23 -2.45 -0.36; Nb -0.50 0.63 -2.83; Nb 2.09 -0.83 2.12; Nb -0.50 -2.38 2.18; N 3.10 0.66 0.98"}, "path": {"about": "Energies here are r²SCAN's with the quicker settings, over form A, which is the lowest with the final ones. These hops can be repeated without end, and each round advances the guest by 2.65 Å along [1 1 0] on average.", "forms": {"A": {"energy, eV": 0.0, "form": "The guest is on a site of Nb, 0.08 Å from its centre. Empty site: Nb (3.0 Å from the guest)."}, "B": {"energy, eV": 0.01, "form": "The guest is on a site of Nb, 0.03 Å from its centre. Empty site: Nb (3.0 Å from the guest)."}, "C": {"energy, eV": 0.03, "form": "The guest is on a site of Nb, 0.01 Å from its centre. Empty site: Nb (5.3 Å from the guest)."}, "D": {"energy, eV": 0.03, "form": "The guest is on a site of Nb, 0.01 Å from its centre. Empty site: Nb (5.3 Å from the guest)."}, "E": {"energy, eV": 0.02, "form": "The guest is on a site of Nb, 0.07 Å from its centre. Empty site: Nb (3.0 Å from the guest)."}, "F": {"energy, eV": 0.01, "form": "The guest is on a site of Nb, 0.0 Å from its centre. Empty site: Nb (4.3 Å from the guest)."}, "G": {"energy, eV": 0.03, "form": "The guest is on a site of Nb, 0.02 Å from its centre. Empty site: Nb (5.3 Å from the guest)."}}, "hops": [{"from": "B", "to": "C", "in which": "an atom of Nb moves 2.88 Å", "top, eV": 2.85}, {"from": "C", "to": "D", "in which": "an atom of Nb moves 2.89 Å", "top, eV": 2.87}, {"from": "D", "to": "C", "in which": "an atom of Nb moves 2.89 Å", "top, eV": 2.87}, {"from": "C", "to": "B", "in which": "an atom of Nb moves 2.88 Å", "top, eV": 2.85}, {"from": "B", "to": "E", "in which": "the guest moves 2.99 Å", "top, eV": 3.42}, {"from": "E", "to": "F", "in which": "an atom of Nb moves 2.89 Å", "top, eV": 2.83}, {"from": "F", "to": "G", "in which": "an atom of Nb moves 2.88 Å", "top, eV": 2.85}, {"from": "G", "to": "B", "in which": "an atom of Nb moves 2.99 Å", "top, eV": 3.1}]}, "run_times": ["r²SCAN relaxation of the perfect supercell, in our DFT code (108 atoms): 61 s on 16 vCPUs (AMD EPYC).", "r²SCAN single points at the full cutoff, on the fine mesh with a search for lower electronic states, and on the coarse mesh, in our DFT code, 7 runs (107 to 108 atoms): 606 to 1,492 s each on 16 vCPUs (AMD EPYC, Intel Xeon).", "single points in PBEsol, RPBE, optB86b-vdW, in our DFT code, 4 runs (107 to 108 atoms): 134 to 1,051 s each on 8 vCPUs (AMD EPYC, Intel Xeon).", "relaxations of a reference crystal or molecule in each functional, in our DFT code, 8 runs (1 to 9 atoms): 5 to 87 s each on 8 vCPUs (AMD EPYC).", "a search for forms and paths with the learned potential PET-OMat-S 1.0, which only proposes structures (107 atoms): 461 s on 8 vCPUs (Intel Xeon).", "a stretch of the search for the lowest path, which is many r²SCAN relaxations and elastic bands, in our DFT code, 6 runs (107 atoms): 3 to 3,690 s each on 16 vCPUs (AMD EPYC, Intel Xeon).", "a search for single sites' forms with the learned potential PET-OMat-S 1.0, which only proposes structures, 2 runs (107 to 108 atoms): 84 to 229 s each on 4 vCPUs (AMD EPYC, Intel Xeon).", "r²SCAN relaxations of one site, in our DFT code, 2 runs (107 to 108 atoms): 231 to 442 s each on 8 vCPUs (AMD EPYC)."]}